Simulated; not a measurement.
{"formula": "ZrTa5C5", "space_group": "C2/m", "property": "orbital make-up of the electronic states", "method": {"name": "r²SCAN, with Löwdin's projections of the states", "program": "our DFT code", "known_error": "In our tests on 61 crystals, our DFT code and VASP agreed within 0.05 eV on a centre and 1 point on a share nine times in ten, but another choice of orbitals often changes a share by 10 to 60% of itself, and typically moves a centre by 0.1 eV, or by 0.3 for an early metal's d and 0.7 for a metal's p."}, "notes": ["Our DFT code projects the states on free atoms' orbitals, made orthogonal by Löwdin's method, and our own script averages over energy, so counts and shares are approximate.", "A shell's centre is the mean energy of the middle 80% of its filled states, over all its element's atoms, and its marks are the means around their 10% and 90% points. Its count includes its share of the bonds, so a formally empty shell has one too.", "Energies are from the Fermi level, and states are counted down to −17 eV. A shell may have gaps between its marks, so its centre is a mean and needn't be a level. Weight in a distant band can pull a mark far out, and the centre too.", "Densities of states are of both spins, and are converged to about 5%, except beside narrow peaks and in dips. Those at the Fermi level are averaged over about 0.1 eV, so beside a steep edge they take in its tail.", "The rest of the states lies in shells that aren't named, such as most elements' outer s, or in no orbital, as between the atoms. Most metals' empty p shells aren't projected on, so their neighbours' counts and shares take in part of that weight.", "These states are calculated without spin–orbit coupling, which would split Ta 5d."], "values": {"filled_shells": {"Zr 4d": {"electrons_per_atom": 2.9, "centre_eV": null, "lower_mark_eV": null, "upper_mark_eV": -1.8}, "Ta 5d": {"electrons_per_atom": 3.8, "centre_eV": -3.94, "lower_mark_eV": null, "upper_mark_eV": -0.8}, "C 2p": {"electrons_per_atom": 3.3, "centre_eV": -4.56, "lower_mark_eV": -6.6, "upper_mark_eV": -2.3}}, "states_at_the_fermi_level_per_eV_per_atom": 0.29, "mean_states_per_eV_per_atom_in_ranges_from_the_fermi_level": {"−1.5 to 0 eV": 0.3, "−0.3 to 0 eV": 0.27, "0 to 0.3 eV": 0.32, "0 to 1.5 eV": 0.32}, "shares_at_the_fermi_level_percent": {"Ta 5d": 72, "C 2p": 17, "Zr 4d": 7, "the rest": 4}, "states_at_the_fermi_level_per_eV_per_atom_of_its_element": {"Zr 4d": 0.21, "Ta 5d": 0.45, "C 2p": 0.11}}, "structure": {"cell": {"a": 9.978, "b": 4.518, "c": 6.299, "beta": 108.54}, "sites": [["Zr", "2a", 0, 0, 0], ["Ta", "2c", 0, 0, 0.5], ["Ta", "4i", 0.3289, 0, 0.6679], ["Ta", "4i", 0.3299, 0, 0.1628], ["C", "2b", 0, 0.5, 0], ["C", "4i", 0.169, 0, 0.3401], ["C", "4i", 0.172, 0, 0.8316]], "relaxed_in": "r²SCAN", "starting_structure": "a calculated one from the Alexandria database"}, "ground_state": {"method": "r²SCAN", "program": "our DFT code", "energy_above_hull_meV_per_atom": 41, "magnetic_order": "none"}, "notes_on_the_results": {"notes": ["Part of Zr 4d lies far down, among the s bands, which pull its lower mark down to −11.1 eV, and can pull its centre too, which comes out at −4.86 eV, so neither is given as a value.", "Part of Ta 5d lies far down, among the s bands, which pull its lower mark down to −9.6 eV, so that isn't given as a value.", "Within 1.5 eV of the Fermi level the density of states, per eV and atom and averaged over about 0.1 eV, is highest (0.39) at the upper end of that range. Within 1.5 eV of the Fermi level it is lowest (0.22) at −1.30 eV."]}, "run_times": {"this_property": ["Our DFT code, r²SCAN single point with density of states (11 atoms, 486 k-points, 2,816-point k-mesh for the density of states): 30 s on 16 vCPUs (AMD EPYC)."]}}